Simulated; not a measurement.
{"formula": "ZnBeTe2", "space_group": "Cm", "property": "spontaneous polarisation and its reversal", "method": {"name": "r²SCAN+rVV10, by the Berry phase along a path from a relaxed non-polar structure, at 0 K", "program": "The DFT code, with our own scripts for that structure, the path, the branch and the barrier", "known_error": "In our tests on 22 ferroelectric phases, the polarisation at 0 K was typically 28% from the one measured at finite temperature and usually too high, by half or more in all five with barriers under 5 meV per atom. At worst it was 6.6 times the measured one in SrBi₂Ta₂O₉ and 3.5 times in Sn₂P₂S₆, or 1.9 and 2.3 times other published values, which we took up only after seeing those misses. No measurement tests the barrier or the field."}, "notes": ["The polarisation is the change from the reference, a non-polar structure halfway to the reversed crystal, on the one branch that the Berry phase follows over 7 points of a path from there to the crystal, which are interpolated and not relaxed. It is the charge that this route carries, and one that moves other atoms, or turns whole molecules, can give another size or the opposite sign.", "The components add as vectors along the cell's oblique axes, and so aren't projections.", "The reference was relaxed with its symmetry held, and is given with its own axes, origin and order of sites.", "The shifts of the crystal's sites run from the reference to the crystal, and are measured from the mean of the Te atoms.", "The ideal field comes from the path's steepest slope of the energy against the polarisation, with the whole crystal turning over at once. Real crystals switch at far lower fields, by moving the walls between domains, if they don't break down first.", "The search went on to far references, which take a large shear, or a shift of over 1.2 Å for some atom or 0.56 Å as a root mean square.", "Of three far references that were found, DFT was given only the one that a learned potential, PET-OMat, chose after relaxing each itself. No value here is the potential's.", "References were sought only in the crystal's primitive cell. An antipolar order that needs a larger cell wasn't tried, and could lie far lower, even below the crystal.", "The values leave out spin–orbit coupling.", "The remaining notes are on the crystal's structure and ground state.", "The gap in r²SCAN+rVV10 is typically 20 to 30% too narrow, by our tests.", "With spin–orbit coupling a gap in r²SCAN+rVV10 is usually too narrow, so it needn't be nearer the real one than the gap without."], "caution": "Some of these results are doubtful; see the notes after them.", "values": {"spontaneous_polarisation_μC_per_cm2": 54.5, "switching_barrier_upper_bound_meV_per_atom": 278, "polar_well_depth_upper_bound_meV_per_atom": 97.2, "ideal_switching_field_upper_bound_MV_per_cm": 101, "its_components_along_the_axes_μC_per_cm2": {"a": -61.4, "c": -28.1}, "quanta_between_branches_μC_per_cm2": {"a": 122, "c": 57.0}, "shifts_along_the_polarisation_Å": {"Zn1": -0.02, "Zn2": 1.75, "Be1": -0.01, "Be2": 1.73, "Te1": 0.04, "Te2": 0.05, "Te3": -0.02, "Te4": -0.07}, "reference_band_gap_eV": 1.84, "reference_energy_above_the_crystal_meV_per_atom": 97.2, "reference_structure": {"space_group": "C2/m", "cell": {"a": 15.776, "b": 4.11, "c": 7.139, "beta": 115.89}, "sites": [["Zn", "4i", 0.1866, 0, 0.0182], ["Be", "4i", 0.3084, 0, 0.473], ["Te", "4i", 0.1298, 0, 0.3131], ["Te", "4i", 0.3813, 0, 0.2297]]}}, "structure": {"cell": {"a": 15.374, "b": 4.125, "c": 7.168, "beta": 117.48}, "sites": [["Zn", "2a", 0, 0, 0], ["Zn", "2a", 0.2434, 0, 0.9112], ["Be", "2a", 0.4943, 0, 0.4907], ["Be", "2a", 0.7498, 0, 0.418], ["Te", "2a", 0.0524, 0, 0.7021], ["Te", "2a", 0.3114, 0, 0.3216], ["Te", "2a", 0.568, 0, 0.2485], ["Te", "2a", 0.8093, 0, 0.7967]], "relaxed_in": "r²SCAN+rVV10", "starting_structure": "a calculated one from the Alexandria database"}, "ground_state": {"method": "r²SCAN+rVV10", "program": "dft", "energy_above_hull_meV_per_atom": 27, "magnetic_order": "none"}, "notes_on_the_results": {"notes": ["The path has a hump, 45% of the way from the crystal to the reference. It may be far smaller or absent on a better path, and another route could be easier. Without the hump, the barrier would be the reference's own height.", "The path has a gap at every point that was calculated.", "A far one, in space group P2/m, lies 419 meV per atom above the crystal. It gives no polarisation, since it has no gap, or one under 0.15 eV, in r²SCAN+rVV10 (whose gaps are usually too narrow)."]}, "run_times": {"this_property": ["r²SCAN+rVV10 relaxation (8 atoms, 48 k-points, 18 steps): 47 s on 4 vCPUs (Intel Xeon).", "r²SCAN+rVV10 relaxation, 4 runs (8 atoms): from 12 s (192 k-points, 4 steps) to 56 s (504 k-points, 6 steps) on 16 vCPUs, summing to 2.0 min.", "r²SCAN+rVV10 single point with band energies (8 atoms, 48 k-points, bands at 91 k-points): 5 s on 16 vCPUs (AMD EPYC).", "r²SCAN+rVV10 single point with band energies, 3 runs (8 atoms, 48 k-points): from 9 s to 16 s (both of those: bands at 15 k-points) on 4 vCPUs (Intel Xeon), summing to 40 s.", "r²SCAN+rVV10 single point with Berry-phase polarisation, 7 runs (8 atoms, 320 k-points): 5 to 11 s each on 16 vCPUs, summing to 60 s.", "The learned potential PET-OMat, screening of polarisation-switching paths (8 atoms, 3 paths): 16 s on 4 vCPUs (Intel Xeon).", "Together these used 56 vCPU-minutes."]}}